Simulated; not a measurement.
{"formula": "BaLaCuCoO5", "space_group": "P4mm", "property": "altermagnetism and spin splitting", "method": {"name": "r²SCAN+U (U = 3 eV on Cu and 2.3 eV on Co)", "program": "dft", "known_error": "Its classing of a given order agreed with a second analysis for all 137 antiferromagnets in our tests, so it is as sure as the calculated order and structure."}, "notes": ["In the calculated order, spins are opposed in all of the Co–Cu pairs at 3.77 Å and in all of the Co–Co pairs at 3.95 Å. The real crystal's pattern can be another.", "The remaining notes are on the crystal's structure and ground state.", "In our tests on ten oxides and oxychlorides of divalent Cu, the gap in r²SCAN with a U missed measured ones by 0.4 eV on average, and was from 1.0 too narrow to 0.4 too wide.", "r²SCAN+U can choose the wrong magnetic order, or give one to a crystal that really has none.", "Where Cu is beyond divalent, the gap and the moments can be false: r²SCAN with a U gave both to LaCuO₃, whose films are paramagnetic metals (Wang et al., arXiv:2504.07369, 2025)."], "structure": {"cell": {"a": 3.948, "c": 7.764}, "sites": [["Ba", "1a", 0, 0, 0], ["La", "1a", 0, 0, 0.4819], ["Cu", "1b", 0.5, 0.5, 0.2537], ["Co", "1b", 0.5, 0.5, 0.7391], ["O", "1b", 0.5, 0.5, 0.9668], ["O", "2c", 0.5, 0, 0.276], ["O", "2c", 0.5, 0, 0.677]], "relaxed_in": "r²SCAN+U (U = 3 eV on Cu and 2.3 eV on Co)", "starting_structure": "a calculated one from the Open Quantum Materials Database"}, "values": {"is_altermagnet": false, "largest_spin_moment_within_a_sphere_μB": 2.7}, "ground_state": {"method": "r²SCAN+U", "program": "dft", "energy_above_hull_meV_per_atom": 0, "magnetic_order": "antiferromagnetic"}, "notes_on_the_results": {"notes": ["It isn't an altermagnet, since a translation takes one spin's atoms to the other's, which makes the two spins' bands the same at every k-point. None of the orders that were searched is one."]}}